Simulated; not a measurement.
{"formula": "CaSnTeO6", "space_group": "P-31c", "property": "surface energy and band edges", "of": {"face": "(1 0 -1 0)", "termination": "Sn (out of SnTe), with 2 O at 0.20 Å, 2 O at 1.41 Å, Te (out of SnTe) at 1.53 Å and 2 O at 2.96 Å beneath it as cut"}, "method": {"name": "r²SCAN on a slab, with HSE06 for the band edges that are marked so", "program": "dft", "known_error": "In our tests on ten faces, ionisation energies were on average 0.4 eV off in HSE06 and 0.8 in r²SCAN, and up to 1.1 and 1.7 too low (MgO), and seven faces' affinities 0.3 and 0.4 eV off on average, and up to 0.9 and 1.2; the surface energy is untested."}, "notes": ["The band edges are the crystal's own, and leave out the face's states in the gap.", "The cut isn't flat, but goes round some atoms.", "The cut breaks 7.6 Ca–O (2.40 Å) and 7.6 Sn–O (2.07 Å) bonds per nm², for the two new faces together.", "The slab is bare and stoichiometric. A learned potential (PET-OMat) chose its cut and starting positions, from which r²SCAN relaxed it, with its middle held. A reconstruction may have been missed.", "The values leave out spin–orbit coupling.", "The remaining notes are on the crystal's structure and ground state.", "The gap in r²SCAN is typically 20 to 30% too narrow, by our tests."], "values": {"surface_energy_J_per_m2": 1.69, "ionisation_energy_eV": 5.55, "electron_affinity_eV": 2.07, "ionisation_energy_hse06_eV": 6.29, "electron_affinity_hse06_eV": 1.68, "gap_at_face_eV": 0.23, "filled_surface_states_above_valence_top_eV": 1.0, "empty_surface_states_below_conduction_bottom_eV": 2.26, "tensile_surface_stress_averaged_over_directions_N_per_m": -0.6, "outer_atoms_move_out_from_slab_middle_A": {"Sn": -0.31}}, "structure": {"cell": {"a": 5.285, "c": 9.99}, "sites": [["Ca", "2b", 0, 0, 0], ["Sn", "2c", "1/3", "2/3", 0.25], ["Te", "2d", "2/3", "1/3", 0.25], ["O", "12i", 0.0191, 0.3767, 0.6413]], "relaxed_in": "r²SCAN", "starting_structure": "a calculated one from the Alexandria database", "slab": {"atoms": 90, "thickness_A": 22.9, "surface_cell": {"a": 5.29, "b": 9.99, "gamma": 90.0}}}, "ground_state": {"method": "r²SCAN", "program": "dft", "energy_above_hull_meV_per_atom": 0, "magnetic_order": "none"}, "run_times": {"this_property": ["The learned potential PET-OMat, first guess at the structure, which DFT may not use (18 atoms): 12 s on 4 vCPUs (AMD EPYC).", "The learned potential PET-OMat, screening and relaxations of candidate slabs, 4 runs (at most 128 atoms): from 1.8 min (1 face) to 8.4 min (13 faces) on 16 vCPUs, summing to 15 min.", "r²SCAN relaxation in a fixed cell, 6 runs (cell with vacuum): from 22 s (54 atoms, 8 k-points, 7 steps) to 2.6 min (108 atoms, 8 k-points, 5 steps) on 16 vCPUs, summing to 6.7 min.", "r²SCAN single point, 15 runs: from 7 s (36 atoms, 36 k-points) to 18 min (108 atoms, 44 k-points, cell with vacuum) on 16 vCPUs, summing to 39 min.", "r²SCAN single point, 3 runs (18 atoms): from 21 s (64 k-points) to 44 s (144 k-points) on 4 vCPUs (Intel Xeon), summing to 95 s.", "r²SCAN single point with band energies, 3 runs (bands at 22 k-points, cell with vacuum): from 66 s (90 atoms, 18 k-points) to 3.0 min (108 atoms, 8 k-points) on 16 vCPUs, summing to 5.8 min.", "r²SCAN single point with band energies, 2 runs (18 atoms, bands at 1 k-point): 9 s (32 k-points) and 9 s (48 k-points) on 4 vCPUs (Intel Xeon).", "HSE06 single point with band energies (18 atoms, 32 k-points, bands at 1 k-point): 27 s on 16 vCPUs (AMD EPYC).", "HSE06 single point, 3 runs (cell with vacuum): from 2.0 min (72 atoms, 3 k-points) to 4.3 min (72 atoms, 6 k-points) on 16 vCPUs (Intel Xeon), summing to 10 min.", "Together these used 21 vCPU-hours.", "These runs were for 5 cuts of its faces together."]}}